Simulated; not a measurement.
{"formula": "Ag2CdSnS4", "space_group": "Pc", "property": "Pockels effect", "method": {"name": "r²SCAN perturbation theory for χ⁽²⁾, the Raman tensors and the Born charges, and r²SCAN+rVV10 finite displacements for the vibrations at Γ, in a clamped cell at 0 K and at low optical frequency", "program": "The DFT code, with our own scripts for combining those by Veithen, Gonze and Ghosez's formula", "known_error": "In our tests on three crystals whose gaps in r²SCAN are under 1.5 eV, CdSe's r was 0.9 times the measured one, GaAs's 1.4 times, and CuCl's had the wrong sign."}, "notes": ["r is in Voigt's notation, with x along a, y along b and z normal to both. Symmetry gives the entries that aren't listed, and all change sign in the inverted crystal.", "Each largest value is over all polarisations of the light and directions of the field. The field's sense, which isn't given, is the one that makes r positive, and its parts' signs follow that.", "A field E changes the refractive index n by −n³rE/2.", "The electrons' and the ions' parts are given for the six largest entries only.", "Where a cation has a lone pair, as Pb, Bi and Sn can, r²SCAN can greatly overstate the polar distortion, as it did in PbTiO₃ and Sn₂P₂S₆.", "The values leave out spin–orbit coupling.", "The remaining notes are on the crystal's structure and ground state.", "r²SCAN+rVV10 puts Cu's and Ag's filled d levels too high, so such a compound's gap is typically 0.6 to 1.1 eV too narrow, and can close."], "structure": {"cell": {"a": 6.73, "b": 7.037, "c": 10.608, "beta": 129.5}, "sites": [["Ag", "2a", 0, 0.1566, 0], ["Ag", "2a", 0.2629, 0.3293, 0.7515], ["Cd", "2a", 0.7474, 0.324, 0.2448], ["Sn", "2a", 0.4981, 0.1742, 0.4981], ["S", "2a", 0.1353, 0.3306, 0.2552], ["S", "2a", 0.3736, 0.1474, 0.9961], ["S", "2a", 0.6271, 0.3324, 0.7421], ["S", "2a", 0.8579, 0.1781, 0.5]], "relaxed_in": "r²SCAN+rVV10", "starting_structure": "a calculated one from the Open Quantum Materials Database"}, "values": {"largest_r_pm_per_V": 4.56, "largest_n3r_pm_per_V": 79.6, "largest_n3r_over_the_permittivity_along_the_field_pm_per_V": 8.37, "of_the_largest_r": {"light_polarised": "at θ = 83° from z and φ = 0° from x", "field": "at θ = 83° from z and φ = 0° from x", "electrons_part_pm_per_V": 2.55, "ions_part_pm_per_V": 2.01, "clamped_permittivity_along_the_field": 9.51, "vibrations_that_give_most": [{"frequency_cm-1": 214, "part_pm_per_V": 1.87, "kinetic_energy": "84% on S and 10% on Ag"}]}, "r_pm_per_V": {"r11": -4.39, "r21": 2.29, "r62": 1.91, "r31": 1.89, "r53": 1.5, "r23": 1.07, "r51": -0.97, "r13": -0.9, "r42": 0.82, "r33": -0.11}, "electrons_parts_pm_per_V": {"r11": -2.29, "r21": 0.86, "r62": 0.83, "r31": 0.49, "r53": 0.48, "r23": 0.94}, "ions_parts_pm_per_V": {"r11": -2.1, "r21": 1.43, "r62": 1.08, "r31": 1.39, "r53": 1.02, "r23": 0.13}, "refractive_indices_for_light_polarised": {"along b": 2.554, "along z": 2.558, "along a": 2.595}}, "ground_state": {"method": "r²SCAN+rVV10", "program": "dft", "energy_above_hull_meV_per_atom": 6, "magnetic_order": "none"}, "notes_on_the_results": {"notes": ["The electrons' response keeps r²SCAN's own gap, which is about 0.9 eV on its k-mesh, though a mesh can miss the band edges. The cell is clamped, as above its acoustic resonances, so the part that a piezoelectric strain adds is left out.", "The product n³r is largest for about the same light and field as r.", "The ratio of n³r to the clamped permittivity along the field is largest for about the same light and field as r."]}, "run_times": {"this_property": ["r²SCAN DFPT Raman tensors and χ⁽²⁾ with their ground state (16 atoms, 48 k-points, 480-point k-mesh for the density and further k-points of its own for the field's response): 89 min on 16 vCPUs (Intel Xeon).", "r²SCAN+rVV10 finite-difference Γ-point phonons with their ground state (16 atoms, 72 k-points): 17 min on 16 vCPUs (Intel Xeon).", "r²SCAN DFPT permittivity and Born charges with their ground state (16 atoms, 72 k-points, 294-point k-mesh for the density and further k-points of its own for the field's response): 6.6 min on 16 vCPUs (AMD EPYC).", "Together these used 30 vCPU-hours."]}}